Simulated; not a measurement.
{"series": "on α-cristobalite SiO₂(101) with 4.9 single silanols per nm²: first a precursor of Si binds at O–H and loses OMe as MeOH; and in this step H₂O replaces the grafted group's OMe with OH, releasing MeOH, helped by one H₂O from the gas, which passes the proton on", "what_changes": "the rest of the precursor", "about": "These values are gathered from the members' own records, and the series may have further members that aren't given here. A pair of members is compared in the methods that have both. The methods disagree on it if two put it in opposite orders, each by more than any stated margin, and it's otherwise too close to tell if one is within that margin. Signs are counted likewise. A percentage is null where the mean size is within the margin. Agreement between methods doesn't show that they're right.", "quantities": [{"quantity": "the barrier from the lowest earlier minimum on the surface to the saddle, in eV", "methods_and_checks": [{"for": ["Si(nPr)(OMe)₃"], "about": "Plane-wave PAW DFT on slabs in the DFT code, with no zero-point terms. A learned potential proposed the structures, r²SCAN+rVV10 converged them, and any other method is a single point on those. This sort of step missed our check against measurements. Against 4 measured apparent activation energies, of silanes with silica's OH and of water with Al–CH₃, with zero-point terms added, r²SCAN+rVV10 was off by 0.27 eV on average (31% of their mean size), and too low in 2. On the same structures the error was 0.26 eV (30%) in HSE06-D3(BJ), 0.28 eV (33%) in rev-vdW-DF2, 0.48 eV (56%) in RPBE. Of 5 differences over 0.3 eV between those cases, r²SCAN+rVV10 had the right sign in 3, and was off by 0.45 eV (55%) on average. One reference was measured in supercritical CO₂, and one is our slope through two measured rates. No barrier of a metal precursor, or on a nitride, was checked. As a rough test of energies, one molecule's ligand exchanges in r²SCAN+rVV10 released this share of a whole cycle's measured heat, which includes the film's condensation: 72% for Al₂O₃. RPBE has no dispersion term, so can put a state that dispersion binds, as it does a large adsorbed molecule, far too high. The methods' agreement is therefore also counted without it. A value “on a cluster” is a hybrid's on the slab, corrected to the named method on a cluster that is cut from it, and so isn't independent of that hybrid's."}, {"for": ["SiPh(OMe)₃"], "about": "Plane-wave PAW DFT on slabs in the DFT code, with no zero-point terms. A learned potential proposed the structures, r²SCAN+rVV10 converged them, and any other method is a single point on those. This sort of step missed our check against measurements. Against 4 measured apparent activation energies, of silanes with silica's OH and of water with Al–CH₃, with zero-point terms added, r²SCAN+rVV10 was off by 0.27 eV on average (31% of their mean size), and too low in 2. On the same structures the error was 0.26 eV (30%) in HSE06-D3(BJ), 0.28 eV (33%) in rev-vdW-DF2, 0.48 eV (56%) in RPBE. Of 5 differences over 0.3 eV between those cases, r²SCAN+rVV10 had the right sign in 3, and was off by 0.45 eV (55%) on average. One reference was measured in supercritical CO₂, and one is our slope through two measured rates. No barrier of a metal precursor, or on a nitride, was checked. As a rough test of energies, one molecule's ligand exchanges in r²SCAN+rVV10 released this share of a whole cycle's measured heat, which includes the film's condensation: 72% for Al₂O₃. RPBE has no dispersion term, so can put a state that dispersion binds, as it does a large adsorbed molecule, far too high. The methods' agreement is therefore also counted without it."}], "members": [{"member": "Si(nPr)(OMe)₃", "r²SCAN+rVV10": 1.29, "CCSD(T) on a cluster": 1.42, "HSE06-D3(BJ)": 1.46, "rev-vdW-DF2": 1.33, "RPBE": 1.58, "ωB97M-V": 1.35}, {"member": "SiPh(OMe)₃", "note": "Its own record lists a doubt.", "r²SCAN+rVV10": 1.23, "HSE06-D3(BJ)": 1.33, "rev-vdW-DF2": 1.22, "RPBE": 1.48, "ωB97M-V": 1.25}], "agreement": {"margin": 0.03, "all methods but CCSD(T) on a cluster and RPBE": {"on_each_member's_sign": {"agree": 2, "disagree": 0}, "on_each_pair's_order": {"agree": 1, "disagree": 0}}, "all methods": {"on_each_member's_sign": {"agree": 2, "disagree": 0}, "on_each_pair's_order": {"agree": 1, "disagree": 0}}, "HSE06-D3(BJ) against r²SCAN+rVV10": {"on_each_member's_sign": {"agree": 2, "disagree": 0}, "on_each_pair's_order": {"agree": 1, "disagree": 0}, "mean_difference": 0.135, "mean_absolute_difference_as_percent_of_the_mean_size": 10.7, "mean_absolute_difference_in_changes_between_members_as_percent_of_their_mean_size": 116.7}, "rev-vdW-DF2 against r²SCAN+rVV10": {"on_each_member's_sign": {"agree": 2, "disagree": 0}, "on_each_pair's_order": {"agree": 1, "disagree": 0}, "mean_difference": 0.015, "mean_absolute_difference_as_percent_of_the_mean_size": 2.0, "mean_absolute_difference_in_changes_between_members_as_percent_of_their_mean_size": 83.3}, "ωB97M-V against r²SCAN+rVV10": {"on_each_member's_sign": {"agree": 2, "disagree": 0}, "on_each_pair's_order": {"agree": 1, "disagree": 0}, "mean_difference": 0.04, "mean_absolute_difference_as_percent_of_the_mean_size": 3.2, "mean_absolute_difference_in_changes_between_members_as_percent_of_their_mean_size": 66.7}, "RPBE against r²SCAN+rVV10": {"on_each_member's_sign": {"agree": 2, "disagree": 0}, "on_each_pair's_order": {"agree": 1, "disagree": 0}, "mean_difference": 0.27, "mean_absolute_difference_as_percent_of_the_mean_size": 21.4, "mean_absolute_difference_in_changes_between_members_as_percent_of_their_mean_size": 66.7}}}, {"quantity": "the largest rise on the whole way from the reactants to the products, any desorption included, in eV", "methods_and_checks": [{"for": ["Si(nPr)(OMe)₃"], "about": "Plane-wave PAW DFT on slabs in the DFT code, with no zero-point terms. A learned potential proposed the structures, r²SCAN+rVV10 converged them, and any other method is a single point on those. This sort of step missed our check against measurements. Against 4 measured apparent activation energies, of silanes with silica's OH and of water with Al–CH₃, with zero-point terms added, r²SCAN+rVV10 was off by 0.27 eV on average (31% of their mean size), and too low in 2. On the same structures the error was 0.26 eV (30%) in HSE06-D3(BJ), 0.28 eV (33%) in rev-vdW-DF2, 0.48 eV (56%) in RPBE. Of 5 differences over 0.3 eV between those cases, r²SCAN+rVV10 had the right sign in 3, and was off by 0.45 eV (55%) on average. One reference was measured in supercritical CO₂, and one is our slope through two measured rates. No barrier of a metal precursor, or on a nitride, was checked. As a rough test of energies, one molecule's ligand exchanges in r²SCAN+rVV10 released this share of a whole cycle's measured heat, which includes the film's condensation: 72% for Al₂O₃. RPBE has no dispersion term, so can put a state that dispersion binds, as it does a large adsorbed molecule, far too high. The methods' agreement is therefore also counted without it. A value “on a cluster” is a hybrid's on the slab, corrected to the named method on a cluster that is cut from it, and so isn't independent of that hybrid's."}, {"for": ["SiPh(OMe)₃"], "about": "Plane-wave PAW DFT on slabs in the DFT code, with no zero-point terms. A learned potential proposed the structures, r²SCAN+rVV10 converged them, and any other method is a single point on those. This sort of step missed our check against measurements. Against 4 measured apparent activation energies, of silanes with silica's OH and of water with Al–CH₃, with zero-point terms added, r²SCAN+rVV10 was off by 0.27 eV on average (31% of their mean size), and too low in 2. On the same structures the error was 0.26 eV (30%) in HSE06-D3(BJ), 0.28 eV (33%) in rev-vdW-DF2, 0.48 eV (56%) in RPBE. Of 5 differences over 0.3 eV between those cases, r²SCAN+rVV10 had the right sign in 3, and was off by 0.45 eV (55%) on average. One reference was measured in supercritical CO₂, and one is our slope through two measured rates. No barrier of a metal precursor, or on a nitride, was checked. As a rough test of energies, one molecule's ligand exchanges in r²SCAN+rVV10 released this share of a whole cycle's measured heat, which includes the film's condensation: 72% for Al₂O₃. RPBE has no dispersion term, so can put a state that dispersion binds, as it does a large adsorbed molecule, far too high. The methods' agreement is therefore also counted without it."}], "members": [{"member": "Si(nPr)(OMe)₃", "r²SCAN+rVV10": 1.29, "CCSD(T) on a cluster": 1.42, "HSE06-D3(BJ)": 1.46, "rev-vdW-DF2": 1.33, "RPBE": 1.58, "ωB97M-V": 1.35}, {"member": "SiPh(OMe)₃", "note": "Its own record lists a doubt.", "r²SCAN+rVV10": 1.42, "HSE06-D3(BJ)": 1.35, "rev-vdW-DF2": 1.32, "RPBE": 1.48, "ωB97M-V": 1.34}], "agreement": {"margin": 0.03, "all methods but CCSD(T) on a cluster and RPBE": {"on_each_member's_sign": {"agree": 2, "disagree": 0}, "on_each_pair's_order": {"agree": 0, "disagree": 1}}, "all methods": {"on_each_member's_sign": {"agree": 2, "disagree": 0}, "on_each_pair's_order": {"agree": 0, "disagree": 1}}, "HSE06-D3(BJ) against r²SCAN+rVV10": {"on_each_member's_sign": {"agree": 2, "disagree": 0}, "on_each_pair's_order": {"agree": 0, "disagree": 1}, "mean_difference": 0.05, "mean_absolute_difference_as_percent_of_the_mean_size": 8.9, "mean_absolute_difference_in_changes_between_members_as_percent_of_their_mean_size": 184.6}, "rev-vdW-DF2 against r²SCAN+rVV10": {"on_each_member's_sign": {"agree": 2, "disagree": 0}, "on_each_pair's_order": {"agree": 0, "disagree": 0, "too_close_to_tell": 1}, "mean_difference": -0.03, "mean_absolute_difference_as_percent_of_the_mean_size": 5.2, "mean_absolute_difference_in_changes_between_members_as_percent_of_their_mean_size": 107.7}, "ωB97M-V against r²SCAN+rVV10": {"on_each_member's_sign": {"agree": 2, "disagree": 0}, "on_each_pair's_order": {"agree": 0, "disagree": 0, "too_close_to_tell": 1}, "mean_difference": -0.01, "mean_absolute_difference_as_percent_of_the_mean_size": 5.2, "mean_absolute_difference_in_changes_between_members_as_percent_of_their_mean_size": 107.7}, "RPBE against r²SCAN+rVV10": {"on_each_member's_sign": {"agree": 2, "disagree": 0}, "on_each_pair's_order": {"agree": 0, "disagree": 1}, "mean_difference": 0.175, "mean_absolute_difference_as_percent_of_the_mean_size": 12.9, "mean_absolute_difference_in_changes_between_members_as_percent_of_their_mean_size": 176.9}}}, {"quantity": "the saddle's energy from the gas, in eV", "methods_and_checks": [{"for": ["Si(nPr)(OMe)₃"], "about": "Plane-wave PAW DFT on slabs in the DFT code, with no zero-point terms. A learned potential proposed the structures, r²SCAN+rVV10 converged them, and any other method is a single point on those. This sort of step missed our check against measurements. Against 4 measured apparent activation energies, of silanes with silica's OH and of water with Al–CH₃, with zero-point terms added, r²SCAN+rVV10 was off by 0.27 eV on average (31% of their mean size), and too low in 2. On the same structures the error was 0.26 eV (30%) in HSE06-D3(BJ), 0.28 eV (33%) in rev-vdW-DF2, 0.48 eV (56%) in RPBE. Of 5 differences over 0.3 eV between those cases, r²SCAN+rVV10 had the right sign in 3, and was off by 0.45 eV (55%) on average. One reference was measured in supercritical CO₂, and one is our slope through two measured rates. No barrier of a metal precursor, or on a nitride, was checked. As a rough test of energies, one molecule's ligand exchanges in r²SCAN+rVV10 released this share of a whole cycle's measured heat, which includes the film's condensation: 72% for Al₂O₃. RPBE has no dispersion term, so can put a state that dispersion binds, as it does a large adsorbed molecule, far too high. The methods' agreement is therefore also counted without it. A value “on a cluster” is a hybrid's on the slab, corrected to the named method on a cluster that is cut from it, and so isn't independent of that hybrid's."}, {"for": ["SiPh(OMe)₃"], "about": "Plane-wave PAW DFT on slabs in the DFT code, with no zero-point terms. A learned potential proposed the structures, r²SCAN+rVV10 converged them, and any other method is a single point on those. This sort of step missed our check against measurements. Against 4 measured apparent activation energies, of silanes with silica's OH and of water with Al–CH₃, with zero-point terms added, r²SCAN+rVV10 was off by 0.27 eV on average (31% of their mean size), and too low in 2. On the same structures the error was 0.26 eV (30%) in HSE06-D3(BJ), 0.28 eV (33%) in rev-vdW-DF2, 0.48 eV (56%) in RPBE. Of 5 differences over 0.3 eV between those cases, r²SCAN+rVV10 had the right sign in 3, and was off by 0.45 eV (55%) on average. One reference was measured in supercritical CO₂, and one is our slope through two measured rates. No barrier of a metal precursor, or on a nitride, was checked. As a rough test of energies, one molecule's ligand exchanges in r²SCAN+rVV10 released this share of a whole cycle's measured heat, which includes the film's condensation: 72% for Al₂O₃. RPBE has no dispersion term, so can put a state that dispersion binds, as it does a large adsorbed molecule, far too high. The methods' agreement is therefore also counted without it."}], "members": [{"member": "Si(nPr)(OMe)₃", "r²SCAN+rVV10": 0.05, "CCSD(T) on a cluster": 0.31, "HSE06-D3(BJ)": 0.27, "rev-vdW-DF2": 0.19, "RPBE": 1.03, "ωB97M-V": 0.23}, {"member": "SiPh(OMe)₃", "note": "Its own record lists a doubt.", "r²SCAN+rVV10": -0.15, "HSE06-D3(BJ)": 0.01, "rev-vdW-DF2": -0.04, "RPBE": 0.87, "ωB97M-V": -0.01}], "agreement": {"margin": 0.03, "all methods but CCSD(T) on a cluster and RPBE": {"on_each_member's_sign": {"agree": 1, "disagree": 0, "too_close_to_tell": 1}, "on_each_pair's_order": {"agree": 1, "disagree": 0}}, "all methods": {"on_each_member's_sign": {"agree": 1, "disagree": 1}, "on_each_pair's_order": {"agree": 1, "disagree": 0}}, "HSE06-D3(BJ) against r²SCAN+rVV10": {"on_each_member's_sign": {"agree": 1, "disagree": 0, "too_close_to_tell": 1}, "on_each_pair's_order": {"agree": 1, "disagree": 0}, "mean_difference": 0.19, "mean_absolute_difference_as_percent_of_the_mean_size": 190.0, "mean_absolute_difference_in_changes_between_members_as_percent_of_their_mean_size": 30.0}, "rev-vdW-DF2 against r²SCAN+rVV10": {"on_each_member's_sign": {"agree": 2, "disagree": 0}, "on_each_pair's_order": {"agree": 1, "disagree": 0}, "mean_difference": 0.125, "mean_absolute_difference_as_percent_of_the_mean_size": 125.0, "mean_absolute_difference_in_changes_between_members_as_percent_of_their_mean_size": 15.0}, "ωB97M-V against r²SCAN+rVV10": {"on_each_member's_sign": {"agree": 1, "disagree": 0, "too_close_to_tell": 1}, "on_each_pair's_order": {"agree": 1, "disagree": 0}, "mean_difference": 0.16, "mean_absolute_difference_as_percent_of_the_mean_size": 160.0, "mean_absolute_difference_in_changes_between_members_as_percent_of_their_mean_size": 20.0}, "RPBE against r²SCAN+rVV10": {"on_each_member's_sign": {"agree": 1, "disagree": 1}, "on_each_pair's_order": {"agree": 1, "disagree": 0}, "mean_difference": 1.0, "mean_absolute_difference_as_percent_of_the_mean_size": 1000.0, "mean_absolute_difference_in_changes_between_members_as_percent_of_their_mean_size": 20.0}}}, {"quantity": "the adsorption energy, in eV", "methods_and_checks": [{"for": ["Si(nPr)(OMe)₃"], "about": "Plane-wave PAW DFT on slabs in the DFT code, with no zero-point terms. A learned potential proposed the structures, r²SCAN+rVV10 converged them, and any other method is a single point on those. This sort of step missed our check against measurements. Against 4 measured apparent activation energies, of silanes with silica's OH and of water with Al–CH₃, with zero-point terms added, r²SCAN+rVV10 was off by 0.27 eV on average (31% of their mean size), and too low in 2. On the same structures the error was 0.26 eV (30%) in HSE06-D3(BJ), 0.28 eV (33%) in rev-vdW-DF2, 0.48 eV (56%) in RPBE. Of 5 differences over 0.3 eV between those cases, r²SCAN+rVV10 had the right sign in 3, and was off by 0.45 eV (55%) on average. One reference was measured in supercritical CO₂, and one is our slope through two measured rates. No barrier of a metal precursor, or on a nitride, was checked. As a rough test of energies, one molecule's ligand exchanges in r²SCAN+rVV10 released this share of a whole cycle's measured heat, which includes the film's condensation: 72% for Al₂O₃. RPBE has no dispersion term, so can put a state that dispersion binds, as it does a large adsorbed molecule, far too high. The methods' agreement is therefore also counted without it. A value “on a cluster” is a hybrid's on the slab, corrected to the named method on a cluster that is cut from it, and so isn't independent of that hybrid's."}, {"for": ["SiPh(OMe)₃"], "about": "Plane-wave PAW DFT on slabs in the DFT code, with no zero-point terms. A learned potential proposed the structures, r²SCAN+rVV10 converged them, and any other method is a single point on those. This sort of step missed our check against measurements. Against 4 measured apparent activation energies, of silanes with silica's OH and of water with Al–CH₃, with zero-point terms added, r²SCAN+rVV10 was off by 0.27 eV on average (31% of their mean size), and too low in 2. On the same structures the error was 0.26 eV (30%) in HSE06-D3(BJ), 0.28 eV (33%) in rev-vdW-DF2, 0.48 eV (56%) in RPBE. Of 5 differences over 0.3 eV between those cases, r²SCAN+rVV10 had the right sign in 3, and was off by 0.45 eV (55%) on average. One reference was measured in supercritical CO₂, and one is our slope through two measured rates. No barrier of a metal precursor, or on a nitride, was checked. As a rough test of energies, one molecule's ligand exchanges in r²SCAN+rVV10 released this share of a whole cycle's measured heat, which includes the film's condensation: 72% for Al₂O₃. RPBE has no dispersion term, so can put a state that dispersion binds, as it does a large adsorbed molecule, far too high. The methods' agreement is therefore also counted without it."}], "members": [{"member": "Si(nPr)(OMe)₃", "r²SCAN+rVV10": -1.25, "CCSD(T) on a cluster": -1.11, "HSE06-D3(BJ)": -1.18, "rev-vdW-DF2": -1.14, "RPBE": -0.55, "ωB97M-V": -1.12}, {"member": "SiPh(OMe)₃", "note": "Its own record lists a doubt.", "r²SCAN+rVV10": -1.38, "HSE06-D3(BJ)": -1.32, "rev-vdW-DF2": -1.26, "RPBE": -0.62, "ωB97M-V": -1.26}], "agreement": {"margin": 0.03, "all methods but CCSD(T) on a cluster and RPBE": {"on_each_member's_sign": {"agree": 2, "disagree": 0}, "on_each_pair's_order": {"agree": 1, "disagree": 0}}, "all methods": {"on_each_member's_sign": {"agree": 2, "disagree": 0}, "on_each_pair's_order": {"agree": 1, "disagree": 0}}, "HSE06-D3(BJ) against r²SCAN+rVV10": {"on_each_member's_sign": {"agree": 2, "disagree": 0}, "on_each_pair's_order": {"agree": 1, "disagree": 0}, "mean_difference": 0.065, "mean_absolute_difference_as_percent_of_the_mean_size": 4.9, "mean_absolute_difference_in_changes_between_members_as_percent_of_their_mean_size": 7.7}, "rev-vdW-DF2 against r²SCAN+rVV10": {"on_each_member's_sign": {"agree": 2, "disagree": 0}, "on_each_pair's_order": {"agree": 1, "disagree": 0}, "mean_difference": 0.115, "mean_absolute_difference_as_percent_of_the_mean_size": 8.7, "mean_absolute_difference_in_changes_between_members_as_percent_of_their_mean_size": 7.7}, "ωB97M-V against r²SCAN+rVV10": {"on_each_member's_sign": {"agree": 2, "disagree": 0}, "on_each_pair's_order": {"agree": 1, "disagree": 0}, "mean_difference": 0.125, "mean_absolute_difference_as_percent_of_the_mean_size": 9.5, "mean_absolute_difference_in_changes_between_members_as_percent_of_their_mean_size": 7.7}, "RPBE against r²SCAN+rVV10": {"on_each_member's_sign": {"agree": 2, "disagree": 0}, "on_each_pair's_order": {"agree": 1, "disagree": 0}, "mean_difference": 0.73, "mean_absolute_difference_as_percent_of_the_mean_size": 55.5, "mean_absolute_difference_in_changes_between_members_as_percent_of_their_mean_size": 46.2}}}, {"quantity": "the reaction energy, in eV", "methods_and_checks": [{"for": ["Si(nPr)(OMe)₃"], "about": "Plane-wave PAW DFT on slabs in the DFT code, with no zero-point terms. A learned potential proposed the structures, r²SCAN+rVV10 converged them, and any other method is a single point on those. This sort of step missed our check against measurements. Against 4 measured apparent activation energies, of silanes with silica's OH and of water with Al–CH₃, with zero-point terms added, r²SCAN+rVV10 was off by 0.27 eV on average (31% of their mean size), and too low in 2. On the same structures the error was 0.26 eV (30%) in HSE06-D3(BJ), 0.28 eV (33%) in rev-vdW-DF2, 0.48 eV (56%) in RPBE. Of 5 differences over 0.3 eV between those cases, r²SCAN+rVV10 had the right sign in 3, and was off by 0.45 eV (55%) on average. One reference was measured in supercritical CO₂, and one is our slope through two measured rates. No barrier of a metal precursor, or on a nitride, was checked. As a rough test of energies, one molecule's ligand exchanges in r²SCAN+rVV10 released this share of a whole cycle's measured heat, which includes the film's condensation: 72% for Al₂O₃. RPBE has no dispersion term, so can put a state that dispersion binds, as it does a large adsorbed molecule, far too high. The methods' agreement is therefore also counted without it. A value “on a cluster” is a hybrid's on the slab, corrected to the named method on a cluster that is cut from it, and so isn't independent of that hybrid's."}, {"for": ["SiPh(OMe)₃"], "about": "Plane-wave PAW DFT on slabs in the DFT code, with no zero-point terms. A learned potential proposed the structures, r²SCAN+rVV10 converged them, and any other method is a single point on those. This sort of step missed our check against measurements. Against 4 measured apparent activation energies, of silanes with silica's OH and of water with Al–CH₃, with zero-point terms added, r²SCAN+rVV10 was off by 0.27 eV on average (31% of their mean size), and too low in 2. On the same structures the error was 0.26 eV (30%) in HSE06-D3(BJ), 0.28 eV (33%) in rev-vdW-DF2, 0.48 eV (56%) in RPBE. Of 5 differences over 0.3 eV between those cases, r²SCAN+rVV10 had the right sign in 3, and was off by 0.45 eV (55%) on average. One reference was measured in supercritical CO₂, and one is our slope through two measured rates. No barrier of a metal precursor, or on a nitride, was checked. As a rough test of energies, one molecule's ligand exchanges in r²SCAN+rVV10 released this share of a whole cycle's measured heat, which includes the film's condensation: 72% for Al₂O₃. RPBE has no dispersion term, so can put a state that dispersion binds, as it does a large adsorbed molecule, far too high. The methods' agreement is therefore also counted without it."}], "members": [{"member": "Si(nPr)(OMe)₃", "note": "In RPBE another of its products lies lower.", "r²SCAN+rVV10": -0.04, "HSE06-D3(BJ)": -0.04, "rev-vdW-DF2": -0.02, "RPBE": -0.17, "ωB97M-V": -0.02}, {"member": "SiPh(OMe)₃", "note": "Its own record lists a doubt. In RPBE another of its products lies lower.", "r²SCAN+rVV10": -0.05, "HSE06-D3(BJ)": -0.04, "rev-vdW-DF2": -0.03, "RPBE": -0.16, "ωB97M-V": -0.03}], "agreement": {"margin": 0.03, "all methods but RPBE": {"on_each_member's_sign": {"agree": 0, "disagree": 0, "too_close_to_tell": 2}, "on_each_pair's_order": {"agree": 0, "disagree": 0, "too_close_to_tell": 1}}, "all methods": {"on_each_member's_sign": {"agree": 0, "disagree": 0, "too_close_to_tell": 2}, "on_each_pair's_order": {"agree": 0, "disagree": 0, "too_close_to_tell": 1}}, "HSE06-D3(BJ) against r²SCAN+rVV10": {"on_each_member's_sign": {"agree": 2, "disagree": 0}, "on_each_pair's_order": {"agree": 0, "disagree": 0, "too_close_to_tell": 1}, "mean_difference": 0.005, "mean_absolute_difference_as_percent_of_the_mean_size": 11.1, "mean_absolute_difference_in_changes_between_members_as_percent_of_their_mean_size": null}, "rev-vdW-DF2 against r²SCAN+rVV10": {"on_each_member's_sign": {"agree": 0, "disagree": 0, "too_close_to_tell": 2}, "on_each_pair's_order": {"agree": 0, "disagree": 0, "too_close_to_tell": 1}, "mean_difference": 0.02, "mean_absolute_difference_as_percent_of_the_mean_size": 44.4, "mean_absolute_difference_in_changes_between_members_as_percent_of_their_mean_size": null}, "ωB97M-V against r²SCAN+rVV10": {"on_each_member's_sign": {"agree": 0, "disagree": 0, "too_close_to_tell": 2}, "on_each_pair's_order": {"agree": 0, "disagree": 0, "too_close_to_tell": 1}, "mean_difference": 0.02, "mean_absolute_difference_as_percent_of_the_mean_size": 44.4, "mean_absolute_difference_in_changes_between_members_as_percent_of_their_mean_size": null}, "RPBE against r²SCAN+rVV10": {"on_each_member's_sign": {"agree": 2, "disagree": 0}, "on_each_pair's_order": {"agree": 0, "disagree": 0, "too_close_to_tell": 1}, "mean_difference": -0.12, "mean_absolute_difference_as_percent_of_the_mean_size": 266.7, "mean_absolute_difference_in_changes_between_members_as_percent_of_their_mean_size": null}}}]}